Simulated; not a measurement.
{"formula": "Ta3O6N", "space_group": "Cm", "property": "Raman spectrum", "method": {"name": "harmonic modes at Γ, from force constants, Born charges and Raman tensors by perturbation theory in r²SCAN, with Placzek's formula for a powder's areas at 532 nm and 300 K, off resonance", "program": "The DFT code, with our own scripts for the modes, their symmetries and their areas", "known_error": "In our tests on 40 insulators, half of 110 measured Raman lines were met within 1.4%, and nine in ten within 7%; none of those crystals had an imaginary mode at Γ."}, "notes": ["Strongest means of largest area. Widths aren't calculated, and a narrow line may stand taller.", "A mode whose frequency is imaginary or zero has no Raman strength.", "Only a few kinds of bond are examined in naming a mode's motion, so it may also stretch others.", "Polar modes are given at their transverse frequencies, with only the Raman area that is scattered within about 15 cm⁻¹ of those. Their longitudinal and oblique waves scatter at other frequencies, and are left out of the lines, the total and the shares.", "A negative frequency is an imaginary one.", "The values leave out spin–orbit coupling.", "The remaining notes are on the crystal's structure and ground state.", "The gap in r²SCAN is typically 20 to 30% too narrow, by our tests."], "caution": "Some of these results are doubtful; see the notes after them.", "structure": {"cell": {"a": 20.724, "b": 3.855, "c": 11.924, "beta": 120}, "sites": [["Ta", "2a", 0, 0, 0], ["Ta", "2a", 0.0238, 0, 0.7457], ["Ta", "2a", 0.1027, 0, 0.3717], ["Ta", "2a", 0.2098, 0, 0.7411], ["Ta", "2a", 0.6284, 0, 0.0036], ["Ta", "2a", 0.7354, 0, 0.3705], ["Ta", "2a", 0.8113, 0, 0.0002], ["Ta", "2a", 0.8391, 0, 0.7391], ["Ta", "2a", 0.9199, 0, 0.373], ["O", "2a", 0.0184, 0, 0.3846], ["O", "2a", 0.0474, 0, 0.1844], ["O", "2a", 0.1269, 0, 0.7587], ["O", "2a", 0.1661, 0, 0.5629], ["O", "2a", 0.2104, 0, 0.37], ["O", "2a", 0.2946, 0, 0.9596], ["O", "2a", 0.3216, 0, 0.7477], ["O", "2a", 0.4187, 0, 0.3721], ["O", "2a", 0.5175, 0, 0.0019], ["O", "2a", 0.5477, 0, 0.7915], ["O", "2a", 0.6287, 0, 0.3742], ["O", "2a", 0.6715, 0, 0.1816], ["O", "2a", 0.7153, 0, 0.9959], ["O", "2a", 0.7904, 0, 0.559], ["O", "2a", 0.8199, 0, 0.3586], ["O", "2a", 0.8718, 0, 0.1776], ["O", "2a", 0.8957, 0, 0.9591], ["O", "2a", 0.9689, 0, 0.5671], ["N", "2a", 0.0923, 0, 0.969], ["N", "2a", 0.7481, 0, 0.7832], ["N", "2a", 0.9438, 0, 0.7915]], "relaxed_in": "r²SCAN", "starting_structure": "a calculated one from the Materials Project"}, "values": {"lines_allowed_by_symmetry": 87, "strongest_line_cm-1": null, "strongest_line_percent_of_area": null, "strongest_line_efficiency_1e-9_per_cm_per_sr": null, "total_efficiency_1e-9_per_cm_per_sr": null, "lines": [{"frequency_cm-1": -35, "symmetry": "A″", "area_percent_of_strongest": null, "kinetic_energy_and_motion": "Ta 98%"}, {"frequency_cm-1": 44, "symmetry": "A″", "area_percent_of_strongest": null, "kinetic_energy_and_motion": "Ta 87%"}, {"frequency_cm-1": 51, "symmetry": "A′", "area_percent_of_strongest": null, "kinetic_energy_and_motion": "Ta 90%"}, {"frequency_cm-1": 60, "symmetry": "A″", "area_percent_of_strongest": null, "kinetic_energy_and_motion": "Ta 94%"}, {"frequency_cm-1": 68, "symmetry": "A′", "area_percent_of_strongest": null, "kinetic_energy_and_motion": "Ta 96%"}, {"frequency_cm-1": 82, "symmetry": "A″", "area_percent_of_strongest": null, "kinetic_energy_and_motion": "Ta 96%"}, {"frequency_cm-1": 84, "symmetry": "A″", "area_percent_of_strongest": null, "kinetic_energy_and_motion": "Ta 93%"}, {"frequency_cm-1": 85, "symmetry": "A′", "area_percent_of_strongest": null, "kinetic_energy_and_motion": "Ta 93%"}, {"frequency_cm-1": 92, "symmetry": "A′", "area_percent_of_strongest": null, "kinetic_energy_and_motion": "Ta 93%"}, {"frequency_cm-1": 98, "symmetry": "A″", "area_percent_of_strongest": null, "kinetic_energy_and_motion": "Ta 97%"}, {"frequency_cm-1": 117, "symmetry": "A″", "area_percent_of_strongest": null, "kinetic_energy_and_motion": "Ta 90%"}, {"frequency_cm-1": 121, "symmetry": "A″", "area_percent_of_strongest": null, "kinetic_energy_and_motion": "Ta 94%"}, {"frequency_cm-1": 130, "symmetry": "A′", "area_percent_of_strongest": null, "kinetic_energy_and_motion": "O 65%, Ta 34%"}, {"frequency_cm-1": 131, "symmetry": "A′", "area_percent_of_strongest": null, "kinetic_energy_and_motion": "O 60%, Ta 39%"}, {"frequency_cm-1": 144, "symmetry": "A′", "area_percent_of_strongest": null, "kinetic_energy_and_motion": "Ta 73%, O 24%"}, {"frequency_cm-1": 150, "symmetry": "A″", "area_percent_of_strongest": null, "kinetic_energy_and_motion": "O 83%, Ta 17%"}, {"frequency_cm-1": 153, "symmetry": "A′", "area_percent_of_strongest": null, "kinetic_energy_and_motion": "O 64%, Ta 35%"}, {"frequency_cm-1": 171, "symmetry": "A′", "area_percent_of_strongest": null, "kinetic_energy_and_motion": "Ta 50%, O 49%"}, {"frequency_cm-1": 176, "symmetry": "A′", "area_percent_of_strongest": null, "kinetic_energy_and_motion": "Ta 67%, O 32%"}, {"frequency_cm-1": 186, "symmetry": "A′", "area_percent_of_strongest": null, "kinetic_energy_and_motion": "Ta 57%, O 42%"}, {"frequency_cm-1": 189, "symmetry": "A′", "area_percent_of_strongest": null, "kinetic_energy_and_motion": "Ta 48%, O 47%"}, {"frequency_cm-1": 197, "symmetry": "A′", "area_percent_of_strongest": null, "kinetic_energy_and_motion": "Ta 82%, O 18%"}, {"frequency_cm-1": 201, "symmetry": "A′", "area_percent_of_strongest": null, "kinetic_energy_and_motion": "Ta 70%, O 28%"}, {"frequency_cm-1": 201, "symmetry": "A″", "area_percent_of_strongest": null, "kinetic_energy_and_motion": "O 93%"}, {"frequency_cm-1": 206, "symmetry": "A′", "area_percent_of_strongest": null, "kinetic_energy_and_motion": "Ta 80%, O 18%"}, {"frequency_cm-1": 209, "symmetry": "A′", "area_percent_of_strongest": null, "kinetic_energy_and_motion": "Ta 51%, O 47%"}, {"frequency_cm-1": 214, "symmetry": "A′", "area_percent_of_strongest": null, "kinetic_energy_and_motion": "O 85%"}, {"frequency_cm-1": 215, "symmetry": "A″", "area_percent_of_strongest": null, "kinetic_energy_and_motion": "O 94%"}, {"frequency_cm-1": 221, "symmetry": "A′", "area_percent_of_strongest": null, "kinetic_energy_and_motion": "Ta 74%, O 24%"}, {"frequency_cm-1": 227, "symmetry": "A′", "area_percent_of_strongest": null, "kinetic_energy_and_motion": "Ta 55%, O 44%"}, {"frequency_cm-1": 228, "symmetry": "A″", "area_percent_of_strongest": null, "kinetic_energy_and_motion": "O 92%"}, {"frequency_cm-1": 231, "symmetry": "A′", "area_percent_of_strongest": null, "kinetic_energy_and_motion": "Ta 60%, O 40%"}, {"frequency_cm-1": 231, "symmetry": "A″", "area_percent_of_strongest": null, "kinetic_energy_and_motion": "O 91%"}, {"frequency_cm-1": 233, "symmetry": "A′", "area_percent_of_strongest": null, "kinetic_energy_and_motion": "O 62%, Ta 37%"}, {"frequency_cm-1": 241, "symmetry": "A″", "area_percent_of_strongest": null, "kinetic_energy_and_motion": "O 85%"}, {"frequency_cm-1": 251, "symmetry": "A′", "area_percent_of_strongest": null, "kinetic_energy_and_motion": "O 55%, Ta 44%"}, {"frequency_cm-1": 258, "symmetry": "A′", "area_percent_of_strongest": null, "kinetic_energy_and_motion": "Ta 54%, O 44%"}, {"frequency_cm-1": 263, "symmetry": "A″", "area_percent_of_strongest": null, "kinetic_energy_and_motion": "O 98%"}, {"frequency_cm-1": 264, "symmetry": "A′", "area_percent_of_strongest": null, "kinetic_energy_and_motion": "O 78%, Ta 22%"}, {"frequency_cm-1": 265, "symmetry": "A″", "area_percent_of_strongest": null, "kinetic_energy_and_motion": "O 98%"}, {"frequency_cm-1": 266, "symmetry": "A′", "area_percent_of_strongest": null, "kinetic_energy_and_motion": "O 86%"}, {"frequency_cm-1": 273, "symmetry": "A″", "area_percent_of_strongest": null, "kinetic_energy_and_motion": "O 98%"}, {"frequency_cm-1": 275, "symmetry": "A′", "area_percent_of_strongest": null, "kinetic_energy_and_motion": "O 87%"}, {"frequency_cm-1": 277, "symmetry": "A″", "area_percent_of_strongest": null, "kinetic_energy_and_motion": "O 97%"}, {"frequency_cm-1": 283, "symmetry": "A′", "area_percent_of_strongest": null, "kinetic_energy_and_motion": "O 81%, Ta 17%"}, {"frequency_cm-1": 283, "symmetry": "A″", "area_percent_of_strongest": null, "kinetic_energy_and_motion": "O 98%"}, {"frequency_cm-1": 293, "symmetry": "A′", "area_percent_of_strongest": null, "kinetic_energy_and_motion": "O 88%"}, {"frequency_cm-1": 299, "symmetry": "A′", "area_percent_of_strongest": null, "kinetic_energy_and_motion": "O 85%"}, {"frequency_cm-1": 308, "symmetry": "A′", "area_percent_of_strongest": null, "kinetic_energy_and_motion": "O 86%"}, {"frequency_cm-1": 321, "symmetry": "A″", "area_percent_of_strongest": null, "kinetic_energy_and_motion": "N 72%, O 27%"}, {"frequency_cm-1": 322, "symmetry": "A′", "area_percent_of_strongest": null, "kinetic_energy_and_motion": "O 84%"}, {"frequency_cm-1": 328, "symmetry": "A′", "area_percent_of_strongest": null, "kinetic_energy_and_motion": "O 86%"}, {"frequency_cm-1": 340, "symmetry": "A′", "area_percent_of_strongest": null, "kinetic_energy_and_motion": "O 79%"}, {"frequency_cm-1": 342, "symmetry": "A′", "area_percent_of_strongest": null, "kinetic_energy_and_motion": "O 86%"}, {"frequency_cm-1": 373, "symmetry": "A′", "area_percent_of_strongest": null, "kinetic_energy_and_motion": "O 92%"}, {"frequency_cm-1": 379, "symmetry": "A′", "area_percent_of_strongest": null, "kinetic_energy_and_motion": "O 94%"}, {"frequency_cm-1": 394, "symmetry": "A′", "area_percent_of_strongest": null, "kinetic_energy_and_motion": "O 88%"}, {"frequency_cm-1": 429, "symmetry": "A′", "area_percent_of_strongest": null, "kinetic_energy_and_motion": "O 86%"}, {"frequency_cm-1": 436, "symmetry": "A′", "area_percent_of_strongest": null, "kinetic_energy_and_motion": "O 80%"}, {"frequency_cm-1": 449, "symmetry": "A′", "area_percent_of_strongest": null, "kinetic_energy_and_motion": "O 84%"}, {"frequency_cm-1": 476, "symmetry": "A′", "area_percent_of_strongest": null, "kinetic_energy_and_motion": "O 89%"}, {"frequency_cm-1": 481, "symmetry": "A′", "area_percent_of_strongest": null, "kinetic_energy_and_motion": "N 52%, O 41%; stretches Ta–N"}, {"frequency_cm-1": 494, "symmetry": "A″", "area_percent_of_strongest": null, "kinetic_energy_and_motion": "O 94%; stretches Ta–O"}, {"frequency_cm-1": 504, "symmetry": "A″", "area_percent_of_strongest": null, "kinetic_energy_and_motion": "O 73%, N 24%; stretches Ta–O"}, {"frequency_cm-1": 506, "symmetry": "A′", "area_percent_of_strongest": null, "kinetic_energy_and_motion": "N 67%, O 30%; stretches Ta–N"}, {"frequency_cm-1": 507, "symmetry": "A″", "area_percent_of_strongest": null, "kinetic_energy_and_motion": "O 90%; stretches Ta–O"}, {"frequency_cm-1": 516, "symmetry": "A″", "area_percent_of_strongest": null, "kinetic_energy_and_motion": "O 67%, N 30%; stretches Ta–O"}, {"frequency_cm-1": 522, "symmetry": "A′", "area_percent_of_strongest": null, "kinetic_energy_and_motion": "N 66%, O 30%; stretches Ta–N"}, {"frequency_cm-1": 544, "symmetry": "A′", "area_percent_of_strongest": null, "kinetic_energy_and_motion": "N 69%, O 27%; stretches Ta–N"}, {"frequency_cm-1": 575, "symmetry": "A′", "area_percent_of_strongest": null, "kinetic_energy_and_motion": "N 77%, O 20%; stretches Ta–N"}, {"frequency_cm-1": 591, "symmetry": "A″", "area_percent_of_strongest": null, "kinetic_energy_and_motion": "O 98%; stretches Ta–O"}, {"frequency_cm-1": 596, "symmetry": "A″", "area_percent_of_strongest": null, "kinetic_energy_and_motion": "O 98%; stretches Ta–O"}, {"frequency_cm-1": 646, "symmetry": "A″", "area_percent_of_strongest": null, "kinetic_energy_and_motion": "O 99%; stretches Ta–O"}, {"frequency_cm-1": 654, "symmetry": "A′", "area_percent_of_strongest": null, "kinetic_energy_and_motion": "O 85%; stretches Ta–O"}, {"frequency_cm-1": 690, "symmetry": "A′", "area_percent_of_strongest": null, "kinetic_energy_and_motion": "O 82%; stretches Ta–O"}, {"frequency_cm-1": 702, "symmetry": "A′", "area_percent_of_strongest": null, "kinetic_energy_and_motion": "O 90%; stretches Ta–O"}, {"frequency_cm-1": 722, "symmetry": "A″", "area_percent_of_strongest": null, "kinetic_energy_and_motion": "N 64%, O 35%; stretches Ta–N"}, {"frequency_cm-1": 724, "symmetry": "A′", "area_percent_of_strongest": null, "kinetic_energy_and_motion": "O 91%; stretches Ta–O"}, {"frequency_cm-1": 725, "symmetry": "A″", "area_percent_of_strongest": null, "kinetic_energy_and_motion": "N 65%, O 34%; stretches Ta–N"}, {"frequency_cm-1": 778, "symmetry": "A′", "area_percent_of_strongest": null, "kinetic_energy_and_motion": "O 75%, N 24%; stretches Ta–O"}, {"frequency_cm-1": 781, "symmetry": "A′", "area_percent_of_strongest": null, "kinetic_energy_and_motion": "O 77%, N 21%; stretches Ta–O"}, {"frequency_cm-1": 832, "symmetry": "A′", "area_percent_of_strongest": null, "kinetic_energy_and_motion": "O 82%, N 16%; stretches Ta–O"}, {"frequency_cm-1": 912, "symmetry": "A′", "area_percent_of_strongest": null, "kinetic_energy_and_motion": "O 85%; stretches Ta–O"}, {"frequency_cm-1": 942, "symmetry": "A′", "area_percent_of_strongest": null, "kinetic_energy_and_motion": "O 83%, N 15%; stretches Ta–O"}, {"frequency_cm-1": 996, "symmetry": "A′", "area_percent_of_strongest": null, "kinetic_energy_and_motion": "O 73%, N 24%; stretches Ta–O"}, {"frequency_cm-1": 998, "symmetry": "A′", "area_percent_of_strongest": null, "kinetic_energy_and_motion": "O 87%; stretches Ta–O"}, {"frequency_cm-1": 1039, "symmetry": "A′", "area_percent_of_strongest": null, "kinetic_energy_and_motion": "O 97%; stretches Ta–O"}], "optical_modes_by_where_symmetry_allows_them": {"Raman and infrared": "58A′ + 29A″"}, "mean_electronic_permittivity": 5.2}, "ground_state": {"method": "r²SCAN", "program": "dft", "energy_above_hull_meV_per_atom": 9, "magnetic_order": "none"}, "notes_on_the_results": {"notes": ["Its lines under 50 cm⁻¹ aren't counted among the strongest, in the shares or in the efficiencies. They lie close to the laser's own line, and their areas go nearly as the inverse square of an unsure frequency. As calculated, and in percent of the strongest line above 50 cm⁻¹, the area is under 1 at 44 cm⁻¹.", "By the unsettled areas, the line of largest area above 50 cm⁻¹, at 121 cm⁻¹ and of symmetry A″, has an efficiency of 280 × 10⁻⁹ per cm and steradian, and 11% of the area of all the transverse lines above 50 cm⁻¹. Together, they have 2482 × 10⁻⁹ per cm and steradian.", "The line at 725 cm⁻¹ is 77% as strong as the strongest, so the calculation's error could make them change places.", "No strongest line or area counts as a value, since the structure is unstable as calculated.", "In the vibration at 121 cm⁻¹, with the largest move of an atom taken as 0.1 Å, the first-order changes of length include −0.04 to +0.04 Å for Ta–O (1.83 to 2.06 Å long, and changing most at 1.97) and −0.05 to +0.05 Å for Ta–N (1.93 to 2.31 Å long, and changing most at 2.05).", "For the three strongest lines above 50 cm⁻¹ by the unsettled areas, the sites with at least 15% of the kinetic energy are: Ta4 (57%) and Ta8 (18%) in the A″ line at 121 cm⁻¹; N1 (63%) and O9 (21%) in the A″ line at 725 cm⁻¹; Ta8 (16%) in the A′ line at 92 cm⁻¹. An element's sites are numbered in the structure's order.", "With a least direct gap of only 2.87 eV in r²SCAN, the Raman strengths are rough, and in our test a gap of 1.2 eV gave ZnO the wrong strongest line. They grow fast as a gap narrows, so any error in the gap shows in them, and a laser of 2.33 eV that is near the real gap, or above it, gives other strengths, by resonance.", "An imaginary frequency means that in r²SCAN the crystal would distort along that vibration. Moving the atoms along the vibration at 35i cm⁻¹ would lower the space group to P1.", "Its harmonic spectrum, by frozen waves, has a mode of 35i cm⁻¹ at Γ, so the crystal may distort at 0 K, and all of this is for the undistorted structure."]}, "run_times": {"this_property": ["r²SCAN DFPT Γ-point phonons, permittivity and Born charges with their ground state (30 atoms, 40 k-points, further k-points of its own for the field's response): 3.5 min on 16 vCPUs (AMD EPYC).", "r²SCAN DFPT Γ-point phonons with their ground state (30 atoms, 144 k-points): 22 min on 16 vCPUs (AMD EPYC).", "r²SCAN DFPT Raman tensors and χ⁽²⁾ with their ground state (30 atoms, 24 k-points, further k-points of its own for the field's response): 8.8 min on 16 vCPUs (Intel Xeon).", "Together these used 9.1 vCPU-hours."]}}